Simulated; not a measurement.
{"formula": "Zr5Co2Pd", "space_group": "I4/mcm", "property": "relaxed structure and formation energy", "method": {"name": "r²SCAN", "program": "dft", "known_error": "On magnetic metals in our tests, it missed measured formation enthalpies by 0.08 eV per atom and volumes by 2% on average. Its competing phases and elements may have used any of our builds. Put on one zero, their energies agreed within 0.13 meV per atom in nine of ten, but about one magnetic run in fifty ended in another state."}, "notes": ["A learned potential took the relaxation's first steps, and DFT finished it. No distortion of lower symmetry was looked for, except any that an order of spins or orbitals brings, so the crystal may be unstable against one.", "The hull is built from a list of measured and predicted phases of these elements, in the same method. Most of those were relaxed by a learned potential and then loosely by DFT, which in a few left the potential's cell as it was.", "In our tests the cohesive energies of 22 transition metals missed by 0.4 eV per atom on average, and a compound carries its elements' errors in proportion.", "The states at the Fermi level are averaged over about 0.1 eV.", "A label such as Zr1 counts that element's sites, in the structure's order.", "The formation energy is relative to ω-Zr (lower in r²SCAN than its usual form), ferromagnetic fcc Co (lower in r²SCAN than its usual form) and fcc Pd (ferromagnetic in r²SCAN, unlike the real metal; the moments lower that metal by about 10 meV per Pd atom).", "Our list of phases has no other structure of this formula, so none was compared.", "r²SCAN puts the magnetic metals Cr, Fe and Co too low in energy beside many of their compounds, so one that has been made can seem unstable, most of all where that element is among its competing phases. In our tests, the formation energies of CoSb, Co₂P, Zr₂Co, HfCo₂, FeGe, FeSi and Cr₃Si lay about 0.1 to 0.2 eV per atom above measured ones, but those of Pt's alloys with Cr or Fe (CrPt₃, FePt, FePt₃ and Fe₃Pt) lay about as far below."], "caution": "Some of these results are doubtful; see the notes after them.", "values": {"formation_energy_eV_per_atom": -0.278, "energy_above_hull_meV_per_atom": 65, "cohesive_energy_eV_per_atom": 5.53, "band_gap_eV": 0.0, "states_at_fermi_level_per_eV_per_atom": 0.77, "unenhanced_sommerfeld_coefficient_mJ_per_K2_per_mol_of_atoms": 1.81, "density_g_per_cm3": 7.61, "volume_Å3_per_atom": 18.56, "magnetic_order": "antiferromagnetic", "kind_of_order_is_decided_in_this_method": false, "net_moment_μB_per_formula_unit": 0.0, "dimensions_of_bonding": 3, "is_polar": false, "nearest_neighbours_Å": {"Zr–Co": 2.61, "Zr–Pd": 2.81}, "neighbours": {"Zr1": "2 Pd at 2.81 Å, 4 Co at 2.86 Å and 8 Zr at 3.17 Å", "Zr2": "3 Co (2 at 2.61 and 1 at 2.72 Å), 2 Pd at 3.01 Å and 7 Zr at 3.12 to 3.34 Å", "Co": "8 Zr (4 at 2.61, 2 at 2.72 and 2 at 2.86 Å) and 1 Co at 2.64 Å", "Pd": "10 Zr (2 at 2.81 and 8 at 3.01 Å)"}, "lowest_mixture_of_other_formulas": [{"formula": "ZrCo", "space_group": "Pm-3m", "share_of_atoms": 0.5, "formation_energy_eV_per_atom": -0.318, "structure_is_from": "the Materials Project"}, {"formula": "Zr2Pd", "space_group": "I4/mmm", "share_of_atoms": 0.375, "formation_energy_eV_per_atom": -0.49, "structure_is_from": "the Materials Project"}, {"formula": "Zr", "share_of_atoms": 0.125}], "energy_above_that_mixture_meV_per_atom": 65}, "structure": {"cell": {"a": 7.267, "c": 11.246}, "sites": [["Zr", "4c", 0, 0, 0], ["Zr", "16l", 0.1562, 0.6562, 0.1411], ["Co", "8h", 0.3718, 0.8718, 0], ["Pd", "4a", 0, 0, 0.25]], "relaxed_in": "r²SCAN", "before_relaxation": {"source": "a calculated one from the Alexandria database", "space_group": "I4/mcm", "cell": {"a": 7.273, "c": 11.386}, "sites": [["Zr", "4c", 0, 0, 0], ["Zr", "16l", 0.1567, 0.6567, 0.1415], ["Co", "8h", 0.3717, 0.8717, 0], ["Pd", "4a", 0, 0, 0.25]]}}, "notes_on_the_results": {"notes": ["The magnetic order is undecided, since the lowest states are too close to rank with confidence. DFT often gives a metal weak moments that the real one lacks, so this one's may not be real."]}, "run_times": {"relaxation_and_ground_state": ["The learned potential PET-OMat, first guess at the structure, which DFT may not use (16 atoms): 13 s on 4 vCPUs (AMD EPYC).", "r²SCAN single point, 6 runs (16 atoms): from 14 s (32 k-points, spin-polarised) to 73 s (144 k-points, spin-polarised, light settings) on 4 vCPUs, summing to 4.5 min.", "r²SCAN single point, 9 runs (spin-polarised): from 35 s (16 atoms, 144 k-points, light settings) to 2.1 min (32 atoms, 150 k-points) on 16 vCPUs, summing to 11 min.", "r²SCAN relaxation, 4 runs (16 atoms, 5×5×5 k-mesh, spin-polarised): from 11 s (2 steps) to 39 s (5 steps) on 16 vCPUs, summing to 1.9 min.", "r²SCAN single point with band energies (32 atoms, 150 k-points, bands at 102 k-points, spin-polarised): 3.9 min on 16 vCPUs (Intel Xeon).", "Together these used 4.8 vCPU-hours."]}}